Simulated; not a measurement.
{"formula": "BaPt2GaGe", "space_group": "P4/nmm", "property": "orbital make-up of the electronic states", "method": {"name": "r²SCAN, with Löwdin's projections of the states", "program": "our DFT code", "known_error": "In our tests on 61 crystals, our DFT code and VASP agreed within 0.05 eV on a centre and 1 point on a share nine times in ten, but another choice of orbitals often changes a share by 10 to 60% of itself, and typically moves a centre by 0.1 eV, or by 0.3 for an early metal's d and 0.7 for a metal's p."}, "notes": ["Our DFT code projects the states on free atoms' orbitals, made orthogonal by Löwdin's method, and our own script averages over energy, so counts and shares are approximate.", "A shell's centre is the mean energy of the middle 80% of its filled states, over all its element's atoms, and its marks are the means around their 10% and 90% points. Its count includes its share of the bonds, so a formally empty shell has one too.", "Energies are from the Fermi level, and states are counted down to −12 eV, or −17 for Ba 5p, Ga 4s, Ga 4p, Ge 4s and Ge 4p. A shell may have gaps between its marks, so its centre is a mean and needn't be a level. Weight in a distant band can pull a mark far out, and the centre too.", "Densities of states are of both spins, and are converged to about 5%, except beside narrow peaks and in dips. Those at the Fermi level are averaged over about 0.1 eV, so beside a steep edge they take in its tail.", "The rest of the states lies in shells that aren't named, such as most elements' outer s, or in no orbital, as between the atoms. Most metals' empty p shells aren't projected on, so their neighbours' counts and shares take in part of that weight.", "The empty d shell of Ba is projected on for the shares, and not for the counts.", "The d shell of Ba is wide enough to take in part of the neighbours' states, so its weight at the Fermi level can be too high.", "These states are calculated without spin–orbit coupling, which would split Ba 5p and Pt 5d."], "structure": {"origin_choice": 2, "cell": {"a": 4.479, "c": 10.49}, "sites": [["Ba", "2c", 0.25, 0.25, 0.2506], ["Pt", "2a", 0.75, 0.25, 0], ["Pt", "2c", 0.25, 0.25, 0.6253], ["Ga", "2b", 0.75, 0.25, 0.5], ["Ge", "2c", 0.25, 0.25, 0.8827]], "relaxed_in": "r²SCAN", "starting_structure": "a calculated one from the Open Quantum Materials Database"}, "values": {"filled_shells": {"Ba 5p": {"electrons_per_atom": 5.9, "centre_eV": -13.3, "lower_mark_eV": -13.5, "upper_mark_eV": -11.7}, "Pt 5d": {"electrons_per_atom": 9.1, "centre_eV": -3.46, "lower_mark_eV": -5.1, "upper_mark_eV": -1.9}, "Ga 4s": {"electrons_per_atom": 1.4, "centre_eV": -6.29, "lower_mark_eV": -8.7, "upper_mark_eV": -1.3}, "Ga 4p": {"electrons_per_atom": 2.1, "centre_eV": -3.44, "lower_mark_eV": -8.5, "upper_mark_eV": -0.3}, "Ge 4s": {"electrons_per_atom": 1.6, "centre_eV": -8.91, "lower_mark_eV": -10.5, "upper_mark_eV": -2.3}, "Ge 4p": {"electrons_per_atom": 3.0, "centre_eV": -3.67, "lower_mark_eV": -6.4, "upper_mark_eV": -0.6}}, "states_at_the_fermi_level_per_eV_per_atom": 0.62, "mean_states_per_eV_per_atom_in_ranges_from_the_fermi_level": {"−1.5 to 0 eV": 0.44, "−0.3 to 0 eV": 0.55, "0 to 0.3 eV": 0.64, "0 to 1.5 eV": 0.46}, "shares_at_the_fermi_level_percent": {"Ga 4p": 27, "Pt 5d": 23, "Ba 5d": 19, "Ge 4p": 18, "Ge 4s": 2, "Ga 4s": 2, "the rest": 9}, "states_at_the_fermi_level_per_eV_per_atom_of_its_element": {"Ba 5d": 0.58, "Pt 5d": 0.36, "Ga 4s": 0.053, "Ga 4p": 0.83, "Ge 4s": 0.065, "Ge 4p": 0.56}}, "ground_state": {"method": "r²SCAN", "program": "our DFT code", "energy_above_hull_meV_per_atom": 61, "magnetic_order": "none"}, "notes_on_the_results": {"notes": ["Within 1.5 eV of the Fermi level the density of states, per eV and atom and averaged over about 0.1 eV, is highest (0.65) at +0.15 eV. It stays above half of that from −0.93 to +1.48 eV. Within 1.5 eV of the Fermi level it is lowest (0.25) at the lower end of that range."]}, "run_times": {"this_property": ["Our DFT code, r²SCAN single point with density of states, 2 runs (10 atoms, 256 k-points, 1,575-point k-mesh for the density of states): 19 to 21 s each on 16 vCPUs (AMD EPYC).", "Of these, the runs added for the analysis of the shells (methods run: r²SCAN) used 5.6 vCPU-minutes.", "Of these, the runs added for the analysis of the Fermi level (methods run: r²SCAN) used 5.1 vCPU-minutes.", "A calculation may also rest on runs that weren't added for it."]}}